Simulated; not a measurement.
{"defect": "a dangling bond on Si, backed by two Si and one Ge (a centre of the Pb family)", "passivant": "H", "place": "0.9 Å into the Si₀.₅Ge₀.₅ from interface 1, strained Si₀.₅Ge₀.₅(001) under SiO₂", "stack": "SiO₂ on strained Si₀.₅Ge₀.₅(001)", "series": ["one dangling bond's passivants (at H106, a dangling bond on Si, backed by two Si and one Ge (a centre of the Pb family)) in a stack of SiO₂ on strained Si₀.₅Ge₀.₅(001), by the passivant", "H on the dangling bonds in a stack of SiO₂ on strained Si₀.₅Ge₀.₅(001)", "H, at the dangling bond that H106 leaves in a stack of SiO₂ on Si(001) (model 3), and in stacks of the same bonding, by the channel's share of Ge"], "model": "The clean cell has 208 atoms and is 10.9 × 10.9 Å in the plane. It repeats 18 Å of Si₀.₅Ge₀.₅ and 12 Å of amorphous SiO₂, with no vacuum. In the plane the Si₀.₅Ge₀.₅ has r²SCAN's lattice constant of Si (a = 5.444 Å). The alloy is ordered, but its atoms that bond to the film's anions are all Si, and so are those that bear H. Its band edges are those of a 16-atom cell, which in r²SCAN lay within 0.06 eV (about 10% of the gap) of the mean of six random 64-atom ones. The film is one small, fully bonded network of about 2.2 g/cm³, which stands in for the glass. The channel's atoms with one, two and three bonds to O number 2, 5 and 2 at interface 1, and 2, 5 and 0 at interface 2. The cell has the bonds of a model of SiO₂ on Si(001). That is one of 48 networks that were annealed by switching bonds under a model of springs, with six H atoms on chosen sorts of site. The learned potential PET-MAD relaxed the lowest, and r²SCAN chose among eight for a low energy, a clean gap, a small field in the channel and a usual density. The cell was aged until 47 anneals and pushes with PET-MAD proposed nothing that r²SCAN put 0.01 eV lower. r²SCAN then relaxed its atoms and its period. A real interface has many local structures, and this is only one. The disorder of so small a cell leaves a built-in field of about 0.5 V/nm in the film, in HSE06, which shifts its levels with depth.", "method": "Plane-wave PAW DFT in our DFT code, with waves that fade out about a cutoff of 510 eV and end at 561, the one k-point (¼, ¼, ¼) and 0.01 eV of Gaussian smearing. The meta-GGA r²SCAN and the screened hybrid HSE06 each relaxed all the atoms, at a fixed lattice. The learned potential PET-MAD, which knows no charge, relaxed 10 starts of the bare defect and 12 with the passivant, and proposed their forms. Rough neutral single points, and then the relaxed states' orbitals, suggested which charges could be stable with the Fermi level between about -1.6 and 2.5 eV on HSE06's scale below. No charge past ±4 was tried, nor past ±2 in a cell that differs from the clean one only by an O atom or an added H. r²SCAN relaxed the likeliest forms, and any that were built by rule, with the charge +1, 0 or −1 when bare and 0 with the passivant. In each charge that the passivated one held, it also relaxed any new form among the lowest two that another learned potential found from those forms and 32 or more distortions. HSE06 relaxed the lowest of them, and further starts. Each charge's lowest state was then solved again with a free spin and a search for lower electronic states. A charge counts only if it stays at the defect, and its periodic images are removed by this study's own solution of Komsa and Pasquarello's model for layered dielectrics. The single points are only of the charges that HSE06 holds. So small a cell can't show a shallow level. A layer's band edges are calculated apart, in the same functional on a k-mesh, and lined up by the potential at its inner atoms. They are the bulk material's, and lack a thin layer's confinement, though a monolayer's are those of the lone sheet. A crystal's have r²SCAN's shift from spin–orbit coupling, which nothing else has, and a glass's lie in the tails of its bands. No energy has vibrations or temperature.", "known_errors": "Against 10 measured activation energies of H₂'s reaction with dangling bonds and of the H's loss, with zero-point terms, HSE06 was 0.35 eV off on average (16% of their size). That missed our marks, but beat predicting no change between like cases. The others' mean misses were: HISS 0.36 eV (17%), r²SCAN 0.39 eV (18%). At the Si and Ge of a channel, its barriers counted from H₂ in the gas were on average 0.33 eV too low (21%), and its energies to free an H atom 0.48 eV too high (18%). Some of the measured barriers count from H₂ dissolved in the oxide, which could move that first error by 0.1 eV (6%) either way. Those are all in Si, SiGe, SiC or SiO₂, and no other material's, passivant's or step's energy was checked. r²SCAN's anharmonic X–H stretches were on average 2.6% from 12 measured ones, some of them on free surfaces. That failed our check, as it did no better between like cases than predicting no change. Against 10 measured levels of dangling bonds at Si and SiC under SiO₂, HSE06 was 0.58 eV off on average (28% of the gap). That failed our check, as it did no better between like cases than predicting no change. On Si its +1/0 levels were on average 0.31 eV too low (28%), and its 0/−1 levels 0.13 eV too high (12%). On SiC those of a C adatom over a second-layer C, which may not be the measured centre, were 2.01 eV too high (62%). Against 46 measured levels of main-group defects in bulk crystals, placed in the middle of such stacks' channels, HSE06 gave a value for 43, and was 0.13 eV off on average (7% of the gap). That missed our marks, but beat predicting no change between like cases. Against 24 measured levels of transition metals placed likewise, HSE06 was 0.18 eV off on average (13% of the gap). That passed our check. Against 9 measured levels in insulators, which are less surely assigned, HSE06 gave a value for 7, and was 0.54 eV off on average (8% of the insulator's calculated gap), mostly too low. That missed our marks, but beat predicting no change between like cases. Against 36 measured valence offsets at insulators, HSE06 was 0.73 eV off on average (36% of their size), mostly too low. That missed our marks, but beat predicting no change between like cases. HSE06's isotropic hyperfine couplings were a median of 22% from 9 measured ones. That missed our marks, but beat predicting no change between like cases. This stack's HSE06 barrier for electrons from Si₀.₅Ge₀.₅ into amorphous SiO₂, as a mean over its interfaces, is 0.70 eV (23%) under one laboratory's measurement. A 4×4 k-mesh moved r²SCAN's formation energies of seven defects by up to 0.03 eV (about 1%) in a stack on Si that is 12 Å wide, and a Si vacancy's by 0.18 eV (about 5%) in one of 11 Å. The search for forms had one round unless the method says two, and it can miss a lower one, above all in a glass. After one round, a harder search put some charge over 0.1 eV lower in r²SCAN in 18 of 70 random defects, by 0.55 eV on average (19% of those formation energies) and up to 1.3. After two, a third round did so in 8 of 50 others, by 0.47 eV on average (23% of those formation energies) and up to 1.0. A state with fewer than two unpaired electrons had our DFT code's light search for lower electronic states, and its standard one lowered none of 180 such states. In 139 defects, VASP's r²SCAN levels on the same structures differed by 0.02 eV on average (0.8% of the first layer's HSE06 gap). In 73 cases drawn at random, a wider search from another seed found a passivated form over 0.1 eV lower in r²SCAN for 21, by up to 3.44 eV (74% of its binding energy). In 69 cases, VASP's r²SCAN binding energy on the same structures differed by 0.03 eV on average (0.5%).", "notes": ["The passivated site is the clean stack's own, which was built round this H.", "In each charge the search preferred forms in which the passivant stays as a cap on that atom. One with other bonds can be lower.", "The lone interstitial: In HSE06's charge +1 it brings the new bonds Si55–H209 and Ge61–H209. In HSE06's charge −1 it brings the new bond Si55–H209.", "Bare: At a level outside the gap of Si₀.₅Ge₀.₅, one of the two charges would in time give its carrier to those bands. It stays at the defect here, since this thin cell's gap is wider or its own atoms hold it.", "With the passivant: No other charge was run, as no form had an orbital at the defect that could take one in that range. This cell can't show a shallow level."], "conventions": "Edges, levels and orbitals count from each functional's own valence edge of Si₀.₅Ge₀.₅, where that layer comes nearest to the bare defect, though a lone interstitial inside that layer counts from the edge at its own place. A built-in field makes that edge vary with depth, which moves any energy that changes the charge. A binding energy is what it takes to remove the passivant, and a reaction energy is negative where passivation gives energy off. An energy at an edge or at mid-gap has the Fermi level there in Si₀.₅Ge₀.₅, and each defect in its lowest held charge. Atoms keep their numbers in the clean stack, added ones follow those, and z runs across the layers. Each near atom is at its periodic image nearest the defect, so a bond may cross the cell's edge. An IAO charge is an atom's charge in our DFT code's intrinsic atomic orbitals.", "band_edges_eV": {"HSE06": {"Si₀.₅Ge₀.₅": {"valence": 0.0, "conduction": 0.74}, "amorphous SiO₂": {"valence": -3.99, "conduction": 3.48}}, "HISS": {"Si₀.₅Ge₀.₅": {"valence": 0.0, "conduction": 0.98}, "amorphous SiO₂": {"valence": -4.53, "conduction": 4.01}}, "TASK": {"Si₀.₅Ge₀.₅": {"valence": 0.0, "conduction": 0.72}, "amorphous SiO₂": {"valence": -3.8, "conduction": 4.69}}, "r²SCAN": {"Si₀.₅Ge₀.₅": {"valence": 0.0, "conduction": 0.42}, "amorphous SiO₂": {"valence": -3.37, "conduction": 2.99}}, "G₀W₀ from HSE06, in the bulk crystal, on HSE06's scale, with no like correction to the defect's levels": {"known_error": "G₀W₀'s edges aren't shown to be better than the hybrids'. It has no vertex terms or vibrations, its gap of Si is 1.41 eV, or 26% over the 1.12 measured at room temperature, and a start from r²SCAN made seven crystals' gaps 6 to 15% narrower.", "Si₀.₅Ge₀.₅": {"valence": -0.55, "conduction": 0.43}}}, "binding_energy_eV": {"against a free H atom": {"with both in charge 0": {"HSE06": 3.42, "HISS": 3.49, "r²SCAN": 3.42}, "at the valence edge": {"HSE06": 3.42, "HISS": 3.49, "r²SCAN": 3.42}, "at mid-gap": {"HSE06": 3.36, "HISS": 3.49, "r²SCAN": 3.31}, "at the conduction edge": {"HSE06": 2.99, "HISS": 3.13, "r²SCAN": 3.1}}, "against interstitial H, as found at one place 8.4 Å into the Si₀.₅Ge₀.₅": {"at the valence edge, where HSE06 gives that the charge +1": {"HSE06": 2.48, "r²SCAN": 2.58}, "at mid-gap, where HSE06 gives that the charge −1": {"HSE06": 2.52, "r²SCAN": 2.34}, "at the conduction edge, where HSE06 gives that the charge −1": {"HSE06": 1.78, "r²SCAN": 1.92}}}, "reaction_energy_at_mid-gap_eV": {"exchanging atoms with H₂ molecules": {"HSE06": -1.09, "HISS": -1.23, "r²SCAN": -0.98}}, "effect on the gap of Si₀.₅Ge₀.₅": {"bare, it has a deep level in the gap; with the passivant, it is neutral across the gap": ["HSE06", "HISS", "r²SCAN"]}, "lowest_held_charges_as_the_Fermi_level_rises_through_that_gap": {"bare": {"HSE06": ["0", "−1"], "HISS": ["0", "−1"], "TASK": ["0", "−1"], "r²SCAN": ["0", "−1"]}, "passivated": {"HSE06": ["0"], "HISS": ["0"], "r²SCAN": ["0"]}}, "charge_transition_levels_eV": {"bare": {"+1/0": {"HSE06": -0.37, "HISS": -0.34, "TASK": -0.56}, "0/−1": {"HSE06": 0.3, "HISS": 0.62, "TASK": 0.09, "r²SCAN": 0.1}}, "passivated": "No deep level was found."}, "agreement_of_the_functionals": {"spread_of_the_binding_energy_at_mid-gap": "0.18 eV, or 5% of HSE06's binding energy", "all_give_the_reaction_with_the_elements_one_sign": true, "all_give_one_effect_on_the_gap": true}, "bare_at_mid-gap_in_HSE06": [{"charge": "−1", "net_spin_moment_mu_B": 0, "atoms": [{"atom": "Si100", "bonds_angstrom": {"Si105": 2.309, "Si92": 2.338, "Ge93": 2.435}, "bond_angles_degrees": [90.0, 100.4, 102.4], "iao_charge": -0.28, "iao_charge_in_the_clean_stack": 0.06}], "largest_move_of_a_host_atom_angstrom": {"within 5 Å": 0.42, "beyond": 0.05}, "localised_orbitals": [{"eV": -0.02, "spin": "both", "filling": 1.0, "share_on_the_near_atoms": 0.61, "largest_shares": {"Si100": 0.31, "Si105": 0.06, "Ge103": 0.05}}], "included_correction_for_periodic_images_eV": 0.05}], "passivated_in_HSE06": [{"charge": "0", "net_spin_moment_mu_B": 0, "atoms": [{"atom": "Si100", "bonds_angstrom": {"H106": 1.488, "Si105": 2.301, "Si92": 2.318, "Ge93": 2.395}, "bond_angles_degrees": [99.8, 107.6, 110.2, 111.0, 112.3, 115.1], "iao_charge": 0.06, "iao_charge_in_the_clean_stack": 0.06}, {"atom": "H106", "bonds_angstrom": {"Si100": 1.488}, "iao_charge": -0.06, "iao_charge_in_the_clean_stack": -0.06}], "distances_across_the_defect_angstrom": {"Si100–H106": 1.49}, "largest_move_of_a_host_atom_angstrom": {"within 5 Å": 0.0, "beyond": 0.01}, "included_correction_for_periodic_images_eV": 0.0, "near_atoms_angstrom": {"H106": [-0.46, 0.48, 0.34], "Si100": [0.46, -0.48, -0.34], "Si105": [1.82, -1.52, 1.2], "Si92": [-0.72, -1.91, -1.74], "Ge93": [2.09, 0.81, -1.53], "O174": [2.41, -0.22, 2.03], "O107": [-2.45, 1.69, -1.11], "O200": [1.25, -2.54, 2.35], "Ge82": [0.65, 2.21, -2.88], "O108": [-1.24, 3.47, -0.01], "Si83": [-2.06, -0.63, -3.14], "Si99": [-1.69, -3.5, -0.32], "Si97": [-2.73, 2.82, 0.01], "Si89": [-3.48, 0.65, -1.84], "O197": [-3.2, 2.05, 1.35], "O172": [1.14, 1.61, 3.59], "Si90": [-0.51, 3.81, -1.49], "Ge103": [3.42, -2.89, 0.08], "Ge84": [0.75, -3.22, -3.08]}}], "hydrogen's_vibrations_in_r²SCAN": {"charge": "0", "stretches_with_only_that_bond's_atoms_moving_per_cm": [{"bond": "Si100–H106", "length_angstrom": 1.49, "with_H": {"harmonic": 2179, "anharmonic_fundamental": 2112}, "with_D": {"harmonic": 1568, "anharmonic_fundamental": 1533}}], "harmonic_modes_of_its_H_with_all_other_atoms_held_per_cm": [584, 614, 2144], "their_zero_point_energy_eV": {"H": 0.207, "D": 0.147}}, "run_times": ["r²SCAN relaxation in our DFT code, 34 runs (207 to 209 atoms): 57 to 753 s each on 16 vCPUs (AMD EPYC, AMD EPYC 9755, Intel Xeon).", "search of the defect's forms with the learned potential PET-MAD, 4 runs (207 to 209 atoms): 131 to 212 s each on 16 vCPUs (AMD EPYC, Intel Xeon).", "r²SCAN single point with a search for lower states in our DFT code, 9 runs (207 to 209 atoms): 113 to 352 s each on 16 vCPUs (AMD EPYC, AMD EPYC 9755, AMD EPYC 9R45).", "r²SCAN rough single points on the proposed forms in our DFT code, 8 runs (207 to 209 atoms): 35 to 283 s each on 16 vCPUs (AMD EPYC, AMD EPYC 9R45, Intel Xeon, Intel Xeon 6975P-C).", "HSE06 relaxation in our DFT code, 6 runs (208 to 209 atoms): 292 to 1,694 s each on 16 vCPUs (AMD EPYC, AMD EPYC 9755, Intel Xeon).", "HSE06 single point with a search for lower states in our DFT code, 3 runs (207 to 208 atoms): 31 to 33 s each on one H200.", "HSE06 relaxation in our DFT code, 2 runs (207 atoms): 13 to 28 s each on one H200.", "HSE06 relaxation in our DFT code, 2 runs (207 to 209 atoms): 15 to 24 s each on one H100.", "HSE06 single point with a search for lower states in our DFT code (207 atoms): 40 s on one H100.", "HISS single point with a search for lower states in our DFT code, 3 runs (207 atoms): 61 to 65 s each on one H200.", "HISS single point with a search for lower states in our DFT code (208 atoms): 64 s on one H100.", "TASK single point with a search for lower states in our DFT code, 4 runs (207 to 208 atoms): 99 to 508 s each on 16 vCPUs (AMD EPYC).", "relaxations with a learned potential, and not DFT, 7 runs (208 to 209 atoms): 6 to 10 s each on one shared H100.", "HSE06 single point with a search for lower states in our DFT code, 4 runs (208 to 209 atoms): 529 to 1,059 s each on 32 vCPUs (AMD EPYC, Intel Xeon).", "HISS single point with a search for lower states in our DFT code (208 atoms): 1,009 s on 32 vCPUs (Intel Xeon).", "r²SCAN displacements of hydrogen in our DFT code (208 atoms): 364 s on 16 vCPUs (AMD EPYC).", "r²SCAN relaxation in our DFT code, 2 runs (209 atoms): 12 to 13 s each on one H100.", "r²SCAN single point with a search for lower states in our DFT code (209 atoms): 14 s on one H100."]}